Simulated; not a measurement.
{"formula": "Sc6RhZn3", "space_group": "P2_1/m", "property": "plasma frequency and Fermi velocity", "method": {"name": "r²SCAN", "program": "The DFT code and BoltzTraP2 26.3.1", "known_error": "In our tests on 28 metals, its plasma frequencies missed the measured ones by 13% in the median and were mostly too high, most of all in the magnets Fe and FeSn, at 1.7 and 2.6 times the measured."}, "notes": ["BoltzTraP2 interpolated the bands from 385 irreducible k-points. The sums over the Fermi surface are at 300 K, without spin–orbit coupling. The plasma frequency is Drude's, unscreened. All electrons are taken to have one mean free path λ, which isn't calculated. Correlations that make electrons heavier are left out.", "These are the figures of the magnetic order that is given, and can change much with that order."], "caution": "The crystal's structure or ground state is in some doubt; see the notes after the results.", "structure": {"cell": {"a": 8.243, "b": 4.748, "c": 10.365, "beta": 108.55}, "sites": [["Sc", "2e", 0.0306, 0.25, 0.4108], ["Sc", "2e", 0.2614, 0.25, 0.0009], ["Sc", "2e", 0.3732, 0.25, 0.3409], ["Sc", "2e", 0.3859, 0.25, 0.6353], ["Sc", "2e", 0.6566, 0.25, 0.1777], ["Sc", "2e", 0.8328, 0.25, 0.8334], ["Rh", "2e", 0.5423, 0.25, 0.9034], ["Zn", "2e", 0.0932, 0.25, 0.7171], ["Zn", "2e", 0.729, 0.25, 0.5275], ["Zn", "2e", 0.9827, 0.25, 0.1299]], "relaxed_in": "r²SCAN", "starting_structure": "a calculated one from the Alexandria database"}, "values": {"plasma_frequency_eV": 1.68, "rms_fermi_velocity_1e5_m_per_s": 1.83, "resistivity_times_mean_free_path_1e-16_ohm_m2": 35.5, "lowest_plasma_frequency_eV": 1.42, "highest_plasma_frequency_eV": 1.9, "resistivity_times_mean_free_path_along_best_axis_1e-16_ohm_m2": 28.9, "resistivity_times_mean_free_path_along_worst_axis_1e-16_ohm_m2": 47.9, "spin_polarisation_of_current_percent": 10}, "ground_state": {"method": "r²SCAN", "program": "dft", "energy_above_hull_meV_per_atom": 44, "magnetic_order": "ferromagnetic", "kind_of_order_is_decided_in_this_method": false}, "notes_on_the_results": {"notes": ["The plasma frequency is 1.90 eV at 4° from the normal to the bc plane, 1.68 along b and 1.42 at 4° from c, with a root mean square of 1.68.", "The resistivity times λ is 28.9 × 10⁻¹⁶ Ω m² normal to the bc plane, 34.3 along b and 47.9 along c, with a harmonic mean of 35.5.", "The mean plasma frequency is 1.24 eV for the majority spin and 1.13 eV for the minority spin, which add in squares. In these sums the two spins have 0.44 and 0.18 states per eV and atom, with root-mean-square velocities of 1.60 and 2.30 × 10⁵ m/s. With one relaxation time, the current's spin polarisation is 10%, in favour of the majority spin.", "The remaining notes are on the crystal's structure and ground state.", "The magnetic order is undecided, since a rougher run with opposed spins, which are slight within the atomic spheres, ended near or below parallel spins and wasn't followed up. DFT often gives a metal weak moments that the real one lacks, so this one's may not be real."]}, "run_times": {"this_property": ["r²SCAN single point with band energies, 5 runs (20 atoms, 240 k-points, spin-polarised): from 67 s (bands at 320 k-points) to 2.3 min (bands at 385 k-points) on 16 vCPUs, summing to 8.2 min.", "BoltzTraP2, band interpolation and Boltzmann transport, 3 runs (20 atoms): from 6 s (23 bands, 63 irreducible k-points) to 8 s (25 bands, 385 irreducible k-points) on 4 vCPUs (AMD EPYC), summing to 21 s.", "Together these used 2.2 vCPU-hours."]}}